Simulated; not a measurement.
{"formula": "K4TlPu3Se8", "space_group": "R-3m", "property": "magnetic ground state among collinear orders", "method": {"name": "r²SCAN+rVV10", "program": "dft", "known_error": "On compounds of Ce, Yb and the actinides in our tests, it told rightly whether a magnet has a net moment or is an antiferromagnet in 29 of 41, and gave moments to 30 of 43 that have no magnetic order."}, "notes": ["The moments are spins alone, and a site's is that within a sphere whose radius is about 0.4 of its atom's shortest bond.", "A label such as Se1 counts that element's sites, in the structure's order.", "The values with spin–orbit coupling rest on a further run, with no atom moved and the spins started along c. All the others leave it out. A small change in an actinide's spin doesn't show that the coupling matters little.", "The polarisation is averaged over about 0.1 eV.", "A partly filled 5f shell has several states in r²SCAN, and a calculation can end in one that is up to 0.1 eV per atom above the lowest, with another gap and another ranking of the magnetic orders.", "The moments on plutonium are the spins alone, without the orbital moment, which opposes the spin and is usually as large or larger. The real moments on plutonium, and their order, may be quite different, or they may vanish. With five 5f electrons plutonium's real moment is about 1 μB at most, and with six it is zero, so a larger spin here doesn't mean a larger real moment.", "r²SCAN+rVV10 can give a metal moments that are too large, or that the real one lacks, and can choose the wrong order."], "caution": "Some of these results are doubtful; see the notes after them.", "values": {"magnetic_order": "ferromagnetic", "kind_of_order_is_decided_in_this_method": false, "net_moment_μB_per_formula_unit": 14.35, "magnetisation_T": 0.35, "site_moments_μB": {"Tl": 0.07, "Pu": 4.65, "Se1": -0.09, "Se2": -0.05}, "spin_polarisation_at_fermi_level_percent": 87, "with_spin_orbit": {"sizes_of_spin_moments_μB": {"Pu": 4.43}, "net_spin_moment_μB_per_formula_unit": 13.92}, "without_it_on_the_same_k_points": {"sizes_of_spin_moments_μB": {"Pu": 4.65}, "net_spin_moment_μB_per_formula_unit": 14.44}, "list_of_orders": [{"order": "parallel spins", "energy_meV_per_magnetic_atom": 0}, {"order": "spins opposed in none of the Pu–Pu pairs at 4.29 Å, none at 7.42 Å and all at 7.92 Å", "energy_meV_per_magnetic_atom": 2.5}, {"order": "spins opposed in 2/3 of the Pu–Pu pairs at 4.29 Å, 2/3 at 7.42 Å and 2/3 at 7.92 Å", "energy_meV_per_magnetic_atom": 3.9}, {"order": "spins opposed in 2/3 of the Pu–Pu pairs at 4.29 Å, 1/3 at 7.42 Å and 2/3 at 7.92 Å", "energy_meV_per_magnetic_atom": 17.7}]}, "structure": {"cell": {"a": 8.572, "c": 22.571}, "sites": [["K", "3a", 0, 0, 0], ["K", "9e", 0.5, 0, 0], ["Tl", "3b", 0, 0, 0.5], ["Pu", "9d", 0.5, 0, 0.5], ["Se", "6c", 0, 0, 0.2357], ["Se", "18h", 0.1595, 0.8405, 0.0965]], "relaxed_in": "r²SCAN+rVV10", "starting_structure": "a calculated one from the Alexandria database"}, "ground_state": {"method": "r²SCAN+rVV10", "program": "dft", "energy_above_hull_meV_per_atom": 28}, "notes_on_the_results": {"notes": ["By their coarse meshes of k-points, the list's energies can be several meV off.", "The magnetic order is undecided, since the lowest states are too close to rank with confidence. One of them has opposed spins and no net moment, and the values are for another.", "This is the lowest state found from five collinear starts. The list's distances and energies, per Pu, are from rougher runs with fewer k-points, on the structure relaxed from parallel spins. With the two compared states relaxed and with the full k-points, the best other state lies within 0.1 meV per Pu of it. The list leaves out further states, from +26 up.", "It isn't a half-metal: the majority spin has a gap of 0.28 eV, but the Fermi level lies 0.12 eV below it. r²SCAN puts the filled 5f levels of plutonium too high and the empty ones too low, which can close a gap, and then makes its magnetic order and spin polarisation unreliable."]}}